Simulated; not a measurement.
{"formula": "(C6H10N2)(ClO4)2", "space_group": "P-1", "property": "spin–orbit splittings at the band edges", "method": {"name": "r²SCAN with spin–orbit coupling", "program": "dft", "known_error": "In our tests on 11 semiconductors with no atom heavier than tellurium, r²SCAN's split-off energies were typically 5% under the measured ones (in Carrier and Wei, arXiv:cond-mat/0403409), while its gaps are usually too narrow, and its spin splittings have had only one test against measurement (Sakano et al., arXiv:1205.3005)."}, "notes": ["The bands, and so the gap, were made self-consistent with spin–orbit coupling, with no atom moved.", "The crystal has an inversion, which with time reversal keeps every level twofold, so no band's spins are split.", "Coordinates of k are in the reciprocal axes of the conventional cell.", "The remaining notes are on the crystal's structure and ground state.", "In a crystal of molecules, the gap in r²SCAN+rVV10 was typically 35 to 45% narrower than by G₀W₀ in our tests."], "values": {"r²SCAN_gap_without_the_coupling_eV": 4.87, "r²SCAN_gap_with_the_coupling_eV": 4.87, "valence_top_at": "zone-boundary point k = (−0.5, 0.5, 0.5)", "conduction_bottom_at": "near k = (−0.5, 0.02, 0.06)", "valence_spin_splitting_meV": 0, "valence_spin_splitting_coefficient_α_eV_Å": 0, "conduction_spin_splitting_meV": 0, "conduction_spin_splitting_coefficient_α_eV_Å": 0}, "structure": {"cell": {"a": 5.017, "b": 7.108, "c": 8.581, "alpha": 104.02, "beta": 102.3, "gamma": 108.97}, "sites": [["C", "2i", 0.1113, 0.2081, 0.1091], ["C", "2i", 0.14, 0.8655, 0.0309], ["C", "2i", 0.2463, 0.0725, 0.1377], ["H", "2i", 0.1993, 0.3695, 0.1942], ["H", "2i", 0.2467, 0.7613, 0.0567], ["H", "2i", 0.3279, 0.7183, 0.7168], ["H", "2i", 0.4138, 0.9606, 0.6991], ["H", "2i", 0.4511, 0.2036, 0.3953], ["O", "2i", 0.1579, 0.8608, 0.4081], ["O", "2i", 0.1644, 0.4835, 0.7783], ["O", "2i", 0.2506, 0.3427, 0.5244], ["O", "2i", 0.3329, 0.2074, 0.7499], ["N", "2i", 0.5064, 0.153, 0.2881], ["Cl", "2i", 0.1466, 0.291, 0.6607]], "relaxed_in": "r²SCAN+rVV10", "starting_structure": "a measured one from the Crystallography Open Database"}, "ground_state": {"method": "r²SCAN+rVV10", "program": "dft", "energy_above_hull_meV_per_atom": 717, "magnetic_order": "none"}, "notes_on_the_results": {"notes": ["Without the coupling, neither edge is a threefold level that lies clear of the other bands, so no split-off energy is given."]}, "run_times": {"this_property": ["r²SCAN single point, 2 runs (28 atoms): 6 s (48 k-points) and 12 s (160 k-points) on 16 vCPUs (AMD EPYC).", "r²SCAN single point with band energies, 3 runs (28 atoms, 48 k-points): from 7 s (bands at 15 k-points) to 12 s (bands at 155 k-points) on 16 vCPUs (AMD EPYC), summing to 27 s.", "r²SCAN+SOC single point with band energies (28 atoms, 48 k-points, with a search for the band edges over many further k-points): 35 s on 16 vCPUs (AMD EPYC).", "Together these used 21 vCPU-minutes."]}}